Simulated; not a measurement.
{"formula": "CsLuGeSe3", "space_group": "P2_1/m", "property": "effective masses", "method": {"name": "r²SCAN+rVV10 without spin–orbit coupling or phonons, as the bare bands' conductivity masses, averaged over each edge's carriers at 300 K", "program": "The DFT code and BoltzTraP2 26.3.1", "known_error": "In our tests against HSE06 with spin–orbit coupling, r²SCAN's mean masses were 8% off for the electrons of 12 semiconductors and 13% off for the holes of nine, which were mostly too light."}, "notes": ["A carrier's mass is the harmonic mean over directions.", "The distance to the next band is the least at one k-point, among the states within 0.1 eV of the edge.", "Coordinates of k are in the reciprocal axes of the conventional cell.", "The remaining notes are on the crystal's structure and ground state.", "The gap in r²SCAN+rVV10 is typically 20 to 30% too narrow, by our tests."], "caution": "Some of these results are doubtful; see the notes after them.", "structure": {"cell": {"a": 9.043, "b": 3.983, "c": 11.304, "beta": 113.27}, "sites": [["Cs", "2e", 0.228, 0.25, 0.2746], ["Lu", "2e", 0.6283, 0.25, 0.1552], ["Ge", "2e", 0.1262, 0.25, 0.5576], ["Se", "2e", 0.1303, 0.25, 0.7748], ["Se", "2e", 0.6031, 0.25, 0.9036], ["Se", "2e", 0.6736, 0.25, 0.4181]], "relaxed_in": "r²SCAN+rVV10", "starting_structure": "a calculated one from the Open Quantum Materials Database"}, "values": {"electron_mass_mₑ": 0.43, "electron_masses_by_direction_mₑ": {"along b": 0.16, "at 3° from a": 2.3, "at 3° from the normal to the ab plane": 15}, "electron_density_of_states_mass_mₑ": 1.6, "effective_density_of_conduction_states_at_300_K_per_cm3": 5e+19, "conduction_bottom_at": "Γ", "distance_to_the_next_conduction_band_eV": 0.86, "hole_mass_mₑ": 0.91, "hole_masses_by_direction_mₑ": {"along b": 0.45, "at 2° from [101]": 0.96, "at 12° from [10−1]": 20}, "hole_density_of_states_mass_mₑ": 2.4, "effective_density_of_valence_states_at_300_K_per_cm3": 9.3e+19, "valence_top_at": "near k = (0.04, 0.09, −0.05)", "distance_to_the_next_valence_band_eV": 0.37}, "ground_state": {"method": "r²SCAN+rVV10", "program": "dft", "energy_above_hull_meV_per_atom": 15, "magnetic_order": "none"}, "notes_on_the_results": {"notes": ["With spin–orbit coupling the conduction bottom is at a point near k = (0.04, 0, 0.17), so the electrons' masses may differ from these."]}, "run_times": {"this_property": ["r²SCAN+rVV10 single point with band energies, 6 runs (12 atoms, 30 k-points): from 12 s (bands at 46 k-points) to 78 s (bands at 320 k-points) on 16 vCPUs (Intel Xeon), summing to 4.3 min.", "r²SCAN+rVV10 single point with band energies (12 atoms, 30 k-points, bands at 2 k-points): 10 s on 4 vCPUs (Intel Xeon).", "BoltzTraP2, band interpolation and Boltzmann transport (12 atoms, 4 bands, 696 irreducible k-points): 16 s on 4 vCPUs (AMD EPYC).", "Together these used 71 vCPU-minutes."]}}